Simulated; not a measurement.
{"fragment": "CH2C(C)O", "formula": "C3H2O", "face": "Mo(110)", "about": "Part of a network of reactions for the thermal atomic layer deposition of Mo on itself. The slab was cut from the crystal at rev-vdW-DF2's lattice (a = 3.149 Å), and is 6.7 Å thick, with its lowest 50% of atoms held. In rev-vdW-DF2's tests of this slab with Cl, CO and an adatom, a finer k-mesh than the energies' moved an energy of adsorption by up to 0.03 eV (1.5%), a wider cell (where the site was the same) by 0.02 eV (0.8%), and more held layers by 0.02 eV (0.9%), where the percentages are of those energies' mean size. ", "method": "Plane-wave PAW DFT. rev-vdW-DF2 made the structures and vibrations, from starts that learned potentials proposed, and r²SCAN+rVV10, optB88-vdW and RPBE are single points on those structures. optB88-vdW is close kin to rev-vdW-DF2, so their agreement shows little, and RPBE has no dispersion, so it binds large fragments too weakly. A star marks what is adsorbed. Each fragment is alone in its cell on a clean face, where a film that grows is crowded and rough. Energies are electronic, with no zero-point energy unless they say so. The slab is Mo64, with its lowest 32 atoms held, in a cell of 1.12 nm² by 22.5 Å, with a dipole correction. Its k-mesh is 2×2 shifted for structures and 3×3 for energies, which are extrapolated from a Gaussian smearing of 0.2 eV. Each energy had a search for lower electronic states. rev-vdW-DF2's also tested for a magnet, and the other methods have spin only where it found one. Free molecules and solids were relaxed in rev-vdW-DF2 too, in cells and meshes of their own, and each method has one cutoff for them and the slab. Atoms count as bonded within 1.22 times the sum of their covalent radii plus 0.1 Å, and hollows of different stacking aren't told apart. Wavenumbers are with the slab held still, so by the reduced mass the stretch of a bond to one of its atoms is too low, by up to about half where that atom is much the lighter.", "search": "The learned potential PET-MAD relaxed 112 starts, which were made by docking it at random sites. It then tried 64 changes to the lowest. Another learned potential relaxed 144 more starts. DFT relaxed 4 of the proposed structures.", "known_errors": ["Against 9 binding energies of H, O and small molecules on Ru, Rh and Ir, derived from measurements, the mean absolute error was 0.33 eV (29% of the mean size) in rev-vdW-DF2, 0.49 (43%) in r²SCAN+rVV10, 0.33 (29%) in optB88-vdW and 0.29 (25%) in RPBE. In rev-vdW-DF2, all of them were too strong. RPBE's error is mostly that of NH₃ and two alkanes, which it binds too weakly or not at all. In rev-vdW-DF2, 7 differences between them of over 0.2 eV (0.61 on average) were 25% off, and 100% had the right sign. So rev-vdW-DF2 missed our pass mark (0.2 eV and 25%, with differences under 50% off and 85% right in sign). Trends between faces are barely tested. No measured case had a halogen, a precursor or a large ligand, or was on Mo or a compound.", "A random 75 early fragments were searched again, about three times as hard and from another seed. In rev-vdW-DF2 that found a state over 0.1 eV lower (3% of a mean formation energy) in 6 of them, by at most 0.8 eV. The larger ones among them had had about 50 to 65 starts on PET-MAD, where later ones have 112."], "first_starts_that_became_something_else_on_PET-MAD": {"cyclo[C(O)CCH2]*": 2, "CH2CC* + O*": 2}, "formation_energy_eV": {"reaction": "3 CH4(g) + H2O(g) → CH2C(C)O* + 6 H2(g)", "rev-vdW-DF2": 2.11, "r²SCAN+rVV10": 2.4, "optB88-vdW": 2.08, "RPBE": 3.5, "range": "1.42 eV, 56% of their mean size (0.32 eV without RPBE)", "signs": "agree"}, "in_rev-vdW-DF2": {"bonded": "C to 3 Mo; C to 1 Mo (×2); O to 2 Mo", "bonds_to_the_slab_Å": {"C1–Mo(s)": [2.02, 2.17, 2.19], "C2–Mo(s)": [2.3], "C3–Mo(s)": [2.36], "O6–Mo(s)": [2.09, 2.35]}, "own_bonds_Å": {"C1–C2": 1.41, "C2–C3": 1.43, "C3–H4": 1.09, "C3–H5": 1.1, "C2–O6": 1.39}, "bader_charge_e": -1.63, "bader_charges_e": {"C1": -0.83, "C2": 0.4, "C3": -0.23, "H4": 0.06, "H5": 0.04, "O6": -1.07}, "work_function_eV": {"clean": 4.84, "with_it": 4.74}, "d_band_centre_of_the_bonded_atoms_when_clean_eV": -0.21, "largest_move_of_a_slab_atom_Å": 0.18, "wavenumbers_cm-1": "151 180 247 306 391 430 516 571 625 659 846 853 1007 1172 1332 1404 3003 3097", "poses_and_their_eV_above_it_on_the_structures_mesh": [["C to 3 Mo; C to 1 Mo (×2); O to 2 Mo", 0.0], ["C to 3 Mo; C to 2 Mo; C to 1 Mo; O to 2 Mo", 0.03], ["C to 3 Mo; C to 2 Mo; C to 1 Mo; O to 1 Mo", 0.09], ["C to 3 Mo; C to 2 Mo (×2); O to 2 Mo", 0.39]], "structure_Å": "C1 0.00 0.00 1.37; C2 0.83 -0.97 1.98; C3 0.37 -2.28 2.33; H4 -0.60 -2.35 2.82; H5 1.12 -3.01 2.65; O6 2.18 -0.70 1.78; Mo(s) -0.28 -1.76 0.12; Mo(s) -1.24 0.92 0.07; Mo(s) 1.59 0.85 0.12; Mo(s) 2.68 -1.76 0.05"}, "run_times": ["a search for a fragment's poses with the learned potential PET-MAD (70 atoms): 301 s on 16 vCPUs (AMD EPYC).", "relaxations with a learned potential, and not DFT (70 atoms): 14 s on one shared H100.", "rev-vdW-DF2 relaxation of a slab, 5 runs (64 to 70 atoms): 29 to 149 s each on 16 vCPUs (AMD EPYC).", "rev-vdW-DF2 single point on a slab, with a search for lower electronic states, 4 runs (64 to 70 atoms): 19 to 339 s each on 16 vCPUs (AMD EPYC).", "r²SCAN+rVV10 single point on a slab, with a search for lower electronic states, 2 runs (64 to 70 atoms): 123 to 172 s each on 16 vCPUs (AMD EPYC).", "optB88-vdW single point on a slab, with a search for lower electronic states, 2 runs (64 to 70 atoms): 37 to 67 s each on 16 vCPUs (AMD EPYC).", "RPBE single point on a slab, with a search for lower electronic states, 2 runs (64 to 70 atoms): 32 to 55 s each on 16 vCPUs (AMD EPYC).", "rev-vdW-DF2 force constants of an adsorbate by finite differences in the DFT code (70 atoms): 717 s on 16 vCPUs (AMD EPYC)."]}